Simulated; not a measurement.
{"material": "amorphous Sb₃₃Te₄₂Se₂₅", "family": "infrared chalcogenide glasses", "design": {"base": "Te", "second": "Sb", "second_percent": 33, "third": "Se", "third_percent": 25, "fourth": null, "fourth_percent": 0}, "nominal_atomic_percent": {"Sb": 33.0, "Se": 25.0, "Te": 42.0}, "method": "One cell of this glass, which learned potentials quenched from the melt and DFT then relaxed. One cell's values scatter about the glass's. The melts were cooled under a load, which was chosen to bring six trial glasses near their measured densities. So fast a quench leaves more disorder than a real glass has, and the composition may really crystallise or unmix. VASP then calculated the cells in r²SCAN+rVV10 at one k-point, without spin. A cell counts as relaxed if no force is over 0.15 eV/Å. A learned potential proposes how the ions follow a strain or a field, and directions in which it slides are pinned. That can leave one cell's modulus a fifth too high. The moduli are Voigt's averages, an upper bound. Neighbours are counted within 0.4 Å of the sum of their covalent radii but not across four-membered rings, and their means are over the atoms. The mean bond length averages each kind of bond's median. The formation energy is from the elements' crystals and molecules, whose runs had their own cutoff and k-meshes, with no correction. The electrons' responses are plain r²SCAN's. The spectrum is of independent electrons on a finer mesh, with the empty bands raised by HSE06's shift. Tauc's line is fitted where α is 100,000 to 400,000 per cm. The index is at 1550 nm, from that spectrum alone. The index leaves out the defects' absorption, below the Tauc gap or under 0.25 eV in r²SCAN. A nearly gapless cell's index can be a fifth from the others'.", "check_against_measurements": {"summary": "Against measurements on chalcogenide films and glasses, this method's mean error, and its root-mean-square error in a change, were: density 3% low and 4% (32 cases, and 1 with no value); Young's modulus 14% low and 20% (32 cases); index 7% high and 11% (18 cases); dielectric constant κ 4% high and 24% (8 cases, and 2 with no value); Tauc gap 22% low and 29% (27 cases). Over amorphous materials of all sorts, they were 1% high and 2% for 50 bond lengths, and 1% high and 13% for 53 coordination numbers. Between like materials the Tauc gap did no better than predicting no change. There were too few cases to judge dielectric constant κ. No formation energy or thermal conductivity was compared.", "properties": {"density": {"bar": "met", "least_change_taken_as_resolved": "10%"}, "Young's modulus": {"bar": "missed, with an error in a change of 20%, against a bar of 13% and 44% for predicting no change", "least_change_taken_as_resolved": "22%"}, "refractive index": {"bar": "missed, with an error in a change of 11%, against a bar of 3.5% and 22% for predicting no change", "least_change_taken_as_resolved": "13%"}, "mean bond length": {"bar": "missed, with an error in a change of 2.7% among films, against a bar of 2% and 22% for predicting no change", "least_change_taken_as_resolved": "4%"}, "mean coordination number": {"bar": "missed, with an error in a change of 13% (15% among films), against a bar of 10% and 69% for predicting no change", "least_change_taken_as_resolved": "17%"}}, "failed": {"Tauc gap, between like materials": "an error in a change of 29%, against a bar of 9% and 24% for predicting no change"}}, "atoms_in_the_cell": {"Sb": 34, "Se": 26, "Te": 43}, "density_g_per_cm3": 5.612, "youngs_modulus_gpa": 19.225, "mean_coordination": 2.583, "mean_bond_length_angstrom": 2.793, "formation_energy_ev_per_atom": -0.055, "refractive_index": 4.499, "tauc_gap_ev": 0.714, "bulk_modulus_gpa": 17.479, "shear_modulus_gpa": 7.301, "hse06_gap_between_levels_at_gamma_ev": 0.373, "failures": ["It gave no response to a field. Its gap in r²SCAN is under 0.25 eV, which is too narrow for a finite field."], "structure_from_the_learned_potential": {"cubic_cell_side_angstrom": 14.892, "positions_angstrom": {"Sb": [[4.755, 6.844, 12.738], [6.295, 6.386, 2.834], [14.049, 7.328, 9.189], [11.552, 9.704, 3.189], [3.29, 8.785, 2.894], [6.031, 14.437, 8.881], [4.947, 12.698, 3.452], [7.331, 2.444, 6.764], [11.102, 14.422, 3.517], [13.383, 14.827, 14.236], [3.217, 5.527, 8.165], [2.045, 0.241, 11.659], [14.088, 3.61, 1.142], [14.687, 3.224, 8.36], [7.38, 3.723, 0.052], [9.211, 11.633, 10.291], [7.643, 0.99, 3.052], [11.442, 5.82, 3.043], [9.632, 13.24, 13.951], [12.444, 10.137, 7.09], [8.46, 5.845, 11.443], [12.852, 2.204, 4.936], [4.416, 0.734, 0.463], [2.853, 12.156, 14.873], [1.248, 0.49, 2.802], [1.705, 11.988, 5.796], [5.395, 3.162, 11.466], [1.365, 8.329, 14.673], [10.55, 8.432, 14.658], [0.703, 4.963, 12.37], [13.326, 13.912, 7.679], [10.648, 6.303, 6.786], [6.715, 8.991, 9.218], [2.976, 9.409, 9.596]], "Se": [[8.676, 13.419, 3.477], [12.774, 8.58, 1.038], [13.164, 0.647, 9.919], [7.109, 11.465, 8.5], [1.82, 14.697, 0.035], [3.77, 6.218, 2.609], [12.358, 11.845, 9.078], [5.341, 13.171, 0.464], [2.557, 11.871, 2.743], [10.024, 1.948, 2.932], [5.913, 5.983, 10.515], [7.363, 1.011, 0.423], [2.206, 7.029, 10.285], [13.751, 4.386, 3.86], [14.124, 7.015, 13.466], [6.407, 3.8, 2.57], [0.79, 8.215, 2.32], [6.882, 14.761, 6.404], [13.383, 1.193, 1.849], [1.801, 5.615, 14.714], [5.026, 9.48, 11.323], [9.748, 4.843, 4.744], [12.299, 3.464, 7.158], [5.692, 2.182, 8.74], [8.765, 8.996, 10.779], [11.561, 8.301, 8.854]], "Te": [[11.766, 12.666, 1.242], [0.424, 1.153, 5.785], [13.149, 4.884, 10.239], [10.632, 14.537, 6.729], [7.48, 10.006, 13.738], [7.247, 6.845, 14.17], [4.737, 3.848, 5.718], [9.93, 10.683, 5.843], [10.479, 3.918, 0.756], [1.201, 10.548, 11.565], [7.283, 12.513, 12.332], [0.768, 5.409, 6.792], [13.017, 12.375, 5.047], [5.09, 0.426, 12.245], [1.137, 9.285, 6.511], [9.406, 7.903, 2.345], [2.485, 3.358, 10.3], [14.349, 12.038, 2.148], [13.164, 8.557, 11.662], [3.255, 12.509, 11.81], [3.797, 8.016, 6.464], [9.878, 1.674, 8.483], [10.982, 5.754, 13.612], [6.498, 10.104, 3.33], [4.579, 4.062, 14.07], [13.86, 2.68, 13.092], [2.38, 0.282, 8.814], [6.215, 6.152, 5.754], [4.456, 11.932, 6.204], [4.168, 9.312, 0.223], [8.321, 3.068, 11.977], [8.076, 11.217, 1.335], [14.244, 13.788, 11.405], [1.211, 12.656, 8.519], [4.099, 0.736, 3.49], [12.804, 7.789, 4.828], [1.856, 3.097, 1.977], [8.624, 8.334, 6.456], [10.878, 0.801, 13.259], [11.29, 11.502, 12.596], [8.621, 5.126, 8.484], [8.576, 14.775, 10.204], [0.008, 11.164, 14.405]]}}, "structure_relaxed_by_dft": {"cubic_cell_side_angstrom": 15.119, "positions_angstrom": {"Sb": [[4.568, 7.36, 12.189], [6.547, 6.445, 3.247], [14.014, 7.35, 9.556], [11.843, 9.932, 2.919], [3.441, 8.86, 2.917], [6.051, 14.824, 8.998], [4.904, 13.08, 3.802], [7.368, 2.556, 6.918], [11.016, 14.954, 4.322], [13.399, 15.039, 14.56], [3.165, 5.61, 8.179], [1.974, 0.197, 11.584], [14.778, 3.712, 0.699], [14.819, 3.263, 8.314], [7.683, 3.756, 0.757], [9.337, 11.975, 10.414], [7.538, 0.319, 3.136], [11.71, 6.06, 3.043], [9.842, 13.212, 14.242], [12.606, 10.153, 7.154], [8.5, 5.916, 11.904], [12.909, 2.565, 4.715], [4.604, 0.847, 0.451], [3.245, 12.457, 0.108], [1.246, 0.52, 2.834], [1.564, 12.009, 5.872], [5.302, 3.467, 11.907], [1.52, 8.685, 14.778], [11.075, 8.717, 14.256], [0.76, 4.936, 12.096], [13.244, 13.999, 7.685], [10.811, 6.294, 6.96], [6.837, 9.191, 9.361], [2.932, 9.741, 9.366]], "Se": [[9.201, 13.417, 3.227], [13.081, 8.824, 0.826], [13.23, 0.487, 9.974], [7.262, 11.671, 8.703], [2.143, 14.95, 0.13], [4.055, 6.325, 2.724], [12.516, 11.922, 9.115], [5.699, 13.58, 0.743], [2.761, 12.058, 2.757], [9.32, 1.901, 4.157], [6.096, 6.142, 10.434], [7.777, 1.16, 0.62], [2.254, 7.421, 10.304], [13.93, 4.702, 3.597], [14.442, 6.503, 13.871], [6.621, 3.779, 3.155], [0.942, 8.149, 2.078], [6.817, 15.071, 6.533], [13.503, 1.566, 1.522], [2.304, 5.59, 14.349], [5.121, 9.787, 11.375], [9.953, 5.152, 4.689], [12.447, 3.566, 7.046], [5.878, 2.304, 9.087], [8.884, 9.218, 11.105], [11.668, 8.41, 9.102]], "Te": [[12.217, 13.216, 1.405], [0.113, 1.315, 5.63], [13.266, 4.747, 10.376], [10.366, 14.387, 7.076], [7.865, 9.703, 13.58], [6.906, 7.063, 14.154], [4.566, 3.999, 5.97], [10.111, 10.6, 5.828], [10.596, 3.895, 0.885], [1.424, 10.885, 11.624], [7.583, 12.94, 12.452], [0.651, 5.528, 6.895], [13.118, 12.475, 5.126], [5.082, 0.695, 12.682], [1.114, 9.358, 6.952], [9.615, 8.342, 1.837], [2.479, 3.304, 10.016], [14.681, 12.231, 2.187], [13.726, 8.394, 12.279], [3.404, 12.831, 11.888], [3.846, 8.101, 6.493], [9.876, 1.799, 8.394], [11.0, 5.568, 13.843], [6.303, 9.917, 3.753], [4.69, 4.517, 14.58], [15.094, 2.455, 13.245], [2.203, 0.369, 8.72], [6.229, 6.228, 6.123], [4.296, 12.114, 6.462], [4.261, 9.44, 0.232], [8.092, 3.239, 12.568], [7.823, 10.481, 1.528], [14.465, 13.928, 11.387], [0.916, 12.977, 8.463], [3.815, 0.626, 4.05], [13.093, 8.07, 4.635], [2.021, 3.126, 2.116], [8.753, 8.355, 6.766], [10.957, 0.54, 13.304], [11.511, 11.476, 12.822], [9.031, 4.908, 8.752], [8.685, 15.065, 10.323], [0.373, 11.471, 14.721]]}}, "run_times": ["melt and quench on a learned NEP in LAMMPS, and an anneal on PET-MAD-S 1.6, 6 runs (97 to 103 atoms): 989 to 1,275 s each on 4 vCPUs (AMD EPYC).", "r²SCAN+rVV10 relaxation in VASP, 5 runs (97 to 103 atoms): 1,037 to 2,850 s each on 16 vCPUs (AMD EPYC).", "a step, with no result, 3 runs: 92 to 141 s each on 16 vCPUs (AMD EPYC).", "r²SCAN+rVV10 elastic constants in VASP, 5 runs (97 to 103 atoms): 1,057 to 2,984 s each on 16 vCPUs (AMD EPYC).", "HSE06 levels in VASP, 3 runs (97 to 103 atoms): 232 to 397 s each on 16 vCPUs (AMD EPYC).", "r²SCAN optical spectrum in VASP, 3 runs (97 to 103 atoms): 485 to 1,010 s each on 16 vCPUs (AMD EPYC, Intel Xeon)."]}